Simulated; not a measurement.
{"formula": "Li2CuIBr2", "space_group": "Cmc2_1", "property": "refractive index and optical absorption", "method": {"name": "r²SCAN+rVV10 by independent particles, moved to HSE06's gap, without excitons, local fields, phonons or spin–orbit coupling", "program": "dft", "known_error": "In our tests on 54 crystals with direct gaps over 1.2 eV, it missed the refractive index measured below the gap by 3% on average, while Abbe numbers were about a quarter too high, and absorption near the edge was often only half the measured."}, "notes": ["The onsets rest on HSE06's gap, which is too narrow in such halides, and leave out excitons, which lower a real edge and so take back part of that error. In our tests on five, that gap lay from 1.5 eV under the measured edge of absorption to 0.3 above it.", "The remaining notes are on the crystal's structure and ground state.", "r²SCAN binds monovalent Cu in halides too weakly against divalent Cu and the metal, by 0.3 to 0.5 eV for each Cu atom in our tests against measurement. So it makes the real CuCl, CuBr and CuI unstable, and halides with less Cu too stable.", "r²SCAN+rVV10 puts Cu's and Ag's filled d levels too high, so such a compound's gap is typically 1 to 2 eV too narrow, and can close."], "caution": "Some of these results are doubtful; see the notes after them.", "values": {"refractive_index_at_long_wavelengths": 1.85, "electronic_permittivity": 3.41, "refractive_index_at_589_nm": 1.89, "refractive_index_at_589_nm_by_polarisation": {"along a": 1.87, "along b": 1.89, "along c": 1.91}, "birefringence_at_long_wavelengths": 0.037, "birefringence_at_589_nm": 0.043, "abbe_number": 29, "onset_of_direct_absorption_at_1_per_μm_eV": 4.17, "onset_above_band_gap_eV": 0.07, "onset_of_direct_absorption_at_10_per_μm_eV": 5.11, "direct_absorption_at_589_nm_per_μm": 0, "efficiency_of_an_ideal_solar_cell_0.5_μm_thick_by_direct_absorption_percent": 0.0}, "structure": {"cell": {"a": 12.349, "b": 7.226, "c": 6.883}, "sites": [["Li", "8b", 0.1784, 0.1527, 0], ["Cu", "4a", 0, 0.3305, 0.4816], ["I", "4a", 0, 0.3341, 0.8549], ["Br", "8b", 0.1645, 0.1686, 0.364]], "relaxed_in": "r²SCAN+rVV10", "starting_structure": "a calculated one from the Alexandria database"}, "ground_state": {"method": "r²SCAN+rVV10", "program": "dft", "energy_above_hull_meV_per_atom": 68, "magnetic_order": "none"}, "notes_on_the_results": {"notes": ["Every transition is moved up by 1.18 eV, which makes the least direct gap 4.10 eV, as in HSE06. That is also its band gap.", "The transition across r²SCAN+rVV10's least direct gap, at Γ, is allowed: its Kane energy 2|p|²/m is 1.39 eV, as a mean over polarisations (0.00 along a, 1.9 along b and 2.2 along c). That is summed over the 2 transitions within about 0.03 eV of the lowest.", "The polarisations' onsets lie close together: their spread, from where one reaches 1 per μm to where all do, is 0.06 eV.", "Up to 11 eV, the mean ε₂, smoothed by 0.1 eV, has peaks of 2.2 at 5.7 eV and 6.8 at 8.6 eV.", "Spin–orbit coupling, which is left out, narrows the least direct gap by 0.11 eV, and may move the onsets by as much."]}, "run_times": {"this_property": ["HSE06 single point with band energies (12 atoms, 36 k-points, bands at 4 k-points): 36 s on 16 vCPUs (Intel Xeon).", "r²SCAN+rVV10 single point with independent-particle optics (12 atoms, 60 k-points, 30-point k-mesh for the optics, 112 bands, k·p interpolation between the k-points): 1.8 min on 4 vCPUs (Intel Xeon).", "r²SCAN+rVV10 single point with independent-particle optics (12 atoms, 60 k-points, 1 k-point for the optics, 25 empty bands): 61 s on 4 vCPUs (Intel Xeon).", "Together these used 21 vCPU-minutes."]}}